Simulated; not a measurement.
{"formula": "Mg2Pd6Cu", "space_group": "P4_2/mnm", "property": "orbital make-up of the electronic states", "method": {"name": "r²SCAN, with Löwdin's projections of the states", "program": "our DFT code", "known_error": "In our tests on 61 crystals, our DFT code and VASP agreed within 0.05 eV on a centre and 1 point on a share nine times in ten, but another choice of orbitals often changes a share by 10 to 60% of itself, and typically moves a centre by 0.1 eV, or by 0.3 for an early metal's d and 0.7 for a metal's p."}, "notes": ["Our DFT code projects the states on free atoms' orbitals, made orthogonal by Löwdin's method, and our own script averages over energy, so counts and shares are approximate.", "A shell's centre is the mean energy of the middle 80% of its filled states, over all its element's atoms, and its marks are the means around their 10% and 90% points. Its count includes its share of the bonds, so a formally empty shell has one too.", "Energies are from the Fermi level, and states are counted down to −12 eV. A shell may have gaps between its marks, so its centre is a mean and needn't be a level. Weight in a distant band can pull a mark far out, and the centre too.", "Densities of states are of both spins, and are converged to about 5%, except beside narrow peaks and in dips. Those at the Fermi level are averaged over about 0.1 eV, so beside a steep edge they take in its tail.", "The rest of the states lies in shells that aren't named, such as most elements' outer s, or in no orbital, as between the atoms. Most metals' empty p shells aren't projected on, so their neighbours' counts and shares take in part of that weight."], "values": {"filled_shells": {"Pd 4d": {"electrons_per_atom": 9.5, "centre_eV": -2.53, "lower_mark_eV": -4.3, "upper_mark_eV": -0.8}, "Cu 3d": {"electrons_per_atom": 9.8, "centre_eV": -2.24, "lower_mark_eV": -3.8, "upper_mark_eV": -0.9}}, "states_at_the_fermi_level_per_eV_per_atom": 0.21, "mean_states_per_eV_per_atom_in_ranges_from_the_fermi_level": {"−1.5 to 0 eV": 1.44, "−0.3 to 0 eV": 0.4, "0 to 0.3 eV": 0.24, "0 to 1.5 eV": 0.29}, "shares_at_the_fermi_level_percent": {"Pd 4d": 56, "Cu 3d": 5, "the rest": 39}, "states_at_the_fermi_level_per_eV_per_atom_of_its_element": {"Pd 4d": 0.17, "Cu 3d": 0.093}}, "structure": {"cell": {"a": 8.057, "c": 4.09}, "sites": [["Mg", "4f", 0.3097, 0.3097, 0], ["Pd", "4g", 0.363, 0.637, 0], ["Pd", "8i", 0.0204, 0.6712, 0], ["Cu", "2a", 0, 0, 0]], "relaxed_in": "r²SCAN", "starting_structure": "a calculated one from the Alexandria database"}, "ground_state": {"method": "r²SCAN", "program": "our DFT code", "energy_above_hull_meV_per_atom": 4, "magnetic_order": "none"}, "notes_on_the_results": {"notes": ["Within 1.5 eV of the Fermi level the density of states, per eV and atom and averaged over about 0.1 eV, is highest (2.21) at −1.35 eV. Within 1.5 eV of the Fermi level it is lowest (0.21) at the Fermi level."]}, "run_times": {"this_property": ["Our DFT code, r²SCAN single point with density of states (18 atoms, 225 k-points, 1,024-point k-mesh for the density of states): 51 s on 16 vCPUs (Intel Xeon)."]}}